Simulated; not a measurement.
{"film": "amorphous InGaZnO₄ of low density (4.75 g/cm³)", "defect": "one H in an oxygen vacancy", "method": "Plane-wave PAW DFT in VASP 6.6.1, with the potentials In_d, Ga_d_GW, Zn, O and H, at 450 eV, in a periodic amorphous cell of about 72 metal atoms, made self-consistent at the one k-point (¼, ¼, ¼). Each run begins with a rough one in PBEsol, which in a charged cell gives a BRMIX warning, as it starts from neutral atoms. Every run is a single point at a structure that r²SCAN relaxed in our DFT code, in a cell that a learned potential had quenched. A defect's structure is a minimum from a search about one site. It needn't be the lowest there, nor its charge the stable one. The cell has one defect for about 100 O, and a uniform background cancels any charge. Its O are matched to the perfect film's by the least movement, which also names any vacant site, and a distance from the defect is from the nearest of that site and its H. r²SCAN and LAK are meta-GGAs, and HSE06 is a screened hybrid. A quadrupole coupling, as NMR sees it, is C_Q = eQV_zz/h, where V_zz is the largest principal value in size of the electric field gradient at the nucleus, with the atoms at rest and no spin. η is that tensor's asymmetry, from 0 to 1, and near 1 the sign of C_Q means little. Q is 2.85783 for ²H, −25.58 for ¹⁷O, 772 for ¹¹⁵In, 107 for ⁷¹Ga and 122 for ⁶⁷Zn, in mb (Pyykkö, Mol. Phys. 116, 1328, 2018), the last good to 8%. The cores are frozen, so their polarisation is left out. The atoms described are any H, any hydroxyl's O, the nearest metal to any H on metal and, where electrons are trapped, the nearby metal or pair of metals whose spheres gain most s electrons in r²SCAN. Beside an H, those must also match the metals that hold the electrons in our DFT code. If that leaves no O or no metal, the most changed one is added, which is that within 4 Å whose 1s level the defect moves most, up or down. In, Ga and Zn count as bonded to O within 2.65, 2.35 and 2.5 Å, and to H within 2.45, 2.2 and 2.25, and H to O within 1.3.", "film's_making": "The film is modelled by 8 cubic, periodic and stoichiometric cells of 168 atoms, with no surface and no hydrogen of their own. A learned potential cooled each from a melt, at 10 K/ps from 1,900 to 700 K, in a swollen box that it then released, which left it less dense, with wider voids. r²SCAN relaxed the cells to zero pressure, though a cube keeps a shear stress of about 1 GPa, and aged them: it put a vacancy (neutral, and +2) or a proton at each O, or a hydride beside each metal atom, relaxed, undid that and relaxed again, and kept any form that was over 0.04 eV lower with no O–O or metal–metal bond. A wider search can still find lower ones. A sputtered or ALD film isn't made so, and its structure may differ.", "known_errors": "Against PySCF's r²SCAN with all electrons in 11 small molecules, the gradients at In, Ga and Zn were on average 10 to 12% too small with the usual potentials, and 2 to 4% with semicore ones, which free the next s and p shells. With either they were about 4% too small at O, and 3% too large at H. In four cells of amorphous InGaZnO₄, semicore potentials raised In's by 10%, Ga's by 9% and Zn's by 4%. No value here is corrected for that. In five defects' cells with the usual potentials, a cutoff of 600 eV or four k-points moved an element's in r²SCAN by under 1% on average. No larger cell was tried, and no second code has repeated a film.", "lab_check": "Against seven measured couplings of Zn, Ga and O in crystalline oxides and hydroxides, r²SCAN's median miss was 20%, which misses our bar of 15%, LAK's 20% and HSE06's 18%. r²SCAN's were 20 to 26% too small at three Ga, 43% at the one Zn, and up to 17% too large at three O. With semicore potentials, which we tried afterwards, its median miss was 18%. We found none at In or H, or in a film.", "series": "Quadrupole couplings: single H atoms in oxygen vacancies in amorphous InGaZnO₄ of low density (4.75 g/cm³)", "cell": {"name": "cell 3, site 119", "atoms_with_no_defect": "In24 Ga24 Zn24 O96", "side_Å": 13.65, "film's_density_g/cm³": 4.75}, "charge": "−1", "hydrogen_is": "H on metal", "metals_about_the_vacant_site_in_the_perfect_film": "InZn3", "atoms_within_4_Å_of_the_defect_or_described_below,_by_their_numbers_in_this_cell,_xyz_in_Å": "the vacant site: 0.45 0.34 0.20; H 167: 0.00 0.00 0.00; Zn 69: 0.25 1.29 -1.18; In 8: 1.13 -1.53 0.11; Zn 55: -1.01 1.67 1.40; O 90: 2.13 1.53 -0.98; O 163: 0.36 1.59 2.64; O 85: -0.96 2.63 -0.46; O 129: 1.27 -1.30 -2.17; O 118: 1.27 -1.48 2.28; Zn 59: 3.13 1.75 0.63; O 75: -2.76 1.12 0.93; Zn 70: 1.68 0.20 3.15; O 78: 3.18 -1.29 -0.26; O 76: -0.10 1.14 -3.06; O 144: 0.04 -3.21 0.69; Zn 63: -0.99 -2.32 2.28; In 17: 3.11 -0.14 -2.03; Zn 54: -0.15 -0.74 -3.44; O 138: 3.42 0.94 2.26; In 11: -3.06 2.27 -0.80; O 112: -2.40 -2.83 -1.21; In 15: -3.27 -2.17 0.97", "about_this_form": ["In r²SCAN this form's highest filled level lies over the conduction edge or within 0.3 eV of it, so in a larger cell the band may take its electrons.", "Its H is bonded as at charge +1, and metals nearby trap the two further electrons. Except in Ga-rich films with no In, such forms nearly always lie over their site's form at +1 in HSE06, even with the Fermi level at the conduction edge."], "nuclei": [{"nucleus": "²H of atom 167", "is": "an H on metal", "neighbours_(and_how_many_O_each_metal_has)": "Zn at 1.77 Å (3 O), In at 1.91 Å (4 O); nearest O at 2.80 and 2.83 Å", "C_Q_MHz": {"r²SCAN": 0.045, "LAK": 0.047, "HSE06": 0.047}, "η": {"r²SCAN": 0.54, "LAK": 0.53, "HSE06": 0.53}}, {"nucleus": "¹⁷O of atom 85", "is": "the most changed O within 4 Å", "neighbours_(and_how_many_O_each_metal_has)": "Zn at 1.95 Å (3 O), Zn at 2.09 Å (3 O), In at 2.15 Å (5 O), In at 2.18 Å (5 O)", "from_the_defect_Å": 2.77, "in_the_perfect_film": "Zn at 1.96 Å (4 O), In at 2.11 Å (5 O), In at 2.13 Å (5 O), Zn at 2.32 Å (4 O)", "moved_from_there_Å": 0.15, "in_the_perfect_film_in_r²SCAN": {"C_Q_MHz": 2.28, "η": 0.11}, "C_Q_MHz": {"r²SCAN": -2.03, "LAK": -1.89, "HSE06": 2.17}, "η": {"r²SCAN": 0.97, "LAK": 0.94, "HSE06": 0.97}}, {"nucleus": "⁶⁷Zn of atom 69", "is": "the nearest metal to an H on metal", "neighbours": "O at 1.91, 1.92 and 1.95 Å; H at 1.77 Å; nearest metal Zn at 2.90 Å", "from_the_defect_Å": 1.69, "in_the_perfect_film": "O at 1.90, 1.93, 1.96 and 2.00 Å; nearest metal Zn at 2.89 Å", "moved_from_there_Å": 0.33, "in_the_perfect_film_in_r²SCAN": {"C_Q_MHz": 26.7, "η": 0.34}, "C_Q_MHz": {"r²SCAN": 22.0, "LAK": 22.0, "HSE06": 22.2}, "η": {"r²SCAN": 0.37, "LAK": 0.37, "HSE06": 0.36}}, {"nucleus": "¹¹⁵In of atom 15", "is": "a metal with a share of the trapped electrons", "neighbours": "O at 2.11, 2.16, 2.37 and 2.44 Å; nearest metal Zn at 2.63 Å", "from_the_defect_Å": 4.04, "in_the_perfect_film": "O at 2.04, 2.06, 2.15, 2.18 and 2.27 Å; nearest metal Ga at 2.94 Å", "moved_from_there_Å": 0.25, "s_electrons_gained_in_r²SCAN": 0.21, "in_the_perfect_film_in_r²SCAN": {"C_Q_MHz": -140, "η": 0.33}, "C_Q_MHz": {"r²SCAN": -339, "LAK": -350, "HSE06": -365}, "η": {"r²SCAN": 0.51, "LAK": 0.49, "HSE06": 0.48}}], "other_atoms_within_4_Å": {"columns": "the atom (and its neighbours), its distance from the defect in Å, C_Q in MHz in the perfect film in r²SCAN, the same here in r²SCAN, LAK and HSE06, and η here in r²SCAN", "rows": ["In 8 (4 O and 1 H, was 6 O) 1.91 -201 -163 -158 -175 0.68", "Zn 55 (3 O, was 4 O) 2.31 34.8 -41.3 -41.4 -43.5 0.97", "O 90 (In2Zn2) 2.37 1.42 -2.11 -2.05 -2.09 0.64", "O 163 (GaZn2) 2.74 5.29 5.52 5.07 5.71 0.48", "O 129 (In2Zn2) 2.83 -2.92 2.83 2.70 2.94 0.57", "O 118 (In2Zn2) 2.88 2.29 3.05 2.88 3.22 0.57", "Zn 59 (3 O, was 4 O) 3.05 -42.5 48.9 49.6 49.8 0.66", "O 75 (InGaZn) 3.12 4.37 4.57 4.30 4.75 0.65", "Zn 70 (4 O) 3.20 11.4 13.6 14.0 14.0 0.74", "O 78 (In2Ga, was In2GaZn) 3.21 3.99 4.73 4.38 4.99 0.25", "O 76 (GaZn2) 3.27 4.75 4.67 4.26 4.86 0.73", "O 144 (In2GaZn) 3.28 3.44 -2.81 -2.62 -3.17 0.69", "Zn 63 (4 O) 3.40 21.9 -20.9 -20.8 -21.3 0.69", "In 17 (5 O) 3.50 290 245 240 261 0.61", "Zn 54 (4 O) 3.52 38.2 38.5 39.1 39.1 0.40", "O 138 (Zn4) 3.66 2.38 -2.64 -2.51 -2.69 0.30", "In 11 (5 O) 3.89 -49 -106 -105 -113 0.63", "O 112 (InGa2) 3.91 5.00 5.02 4.53 5.23 0.59"]}, "run_times": ["r²SCAN ground state, with core levels and field gradients, in VASP, 2 runs (168 atoms): 926 to 928 s each on 16 vCPUs (Intel Xeon).", "LAK ground state, with core levels and field gradients, in VASP (168 atoms): 593 s on 16 vCPUs (AMD EPYC).", "HSE06 ground state, with core levels and field gradients, in VASP (168 atoms): 5,245 s on 16 vCPUs (Intel Xeon)."]}